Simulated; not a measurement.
{"film": "hydrogenated amorphous silicon carbonitride (SiCN:H) with 39% H", "gas": "Ar", "method": "Plane-wave PAW DFT in VASP 6.6.1, at Γ, in fixed periodic cells with one neutral molecule or atom of the gas. The learned potential PET-MAD-S 1.6, with D3, proposed the sites and paths, and chose the optimiser's steps. Any structure here was then relaxed on r²SCAN+rVV10's own forces, with a cutoff of 400 eV and VASP's standard PAW datasets for most non-metals. Those settings also gave the vibrations, and leave multiple bonds such as N₂'s about 1% too long. Energies are single points at those structures, with more accurate datasets and a cutoff of 600 eV, in r²SCAN+rVV10, rev-vdW-DF2, PBE0-D3(BJ) and r²SCAN. The last lacks long-range dispersion, and any of them may prefer another site or path than the first's. Spin is assumed to be absent. Energies have no zero-point or thermal term, unless they say so.", "cells": "The film is modelled by 5 periodic cells, with no surface, which were chosen from 12 for a low energy and a wide gap. Each was built from chosen groups, with no dangling bond, by Wooten, Winer and Weaire's bond switching on our own rough springs, at a chosen 1.9 g/cm³, so its chemistry is assumed, and a deposited film has more defects. The learned potential PET-MAD-S 1.6 then relaxed each, with or without a brief anneal, and kept whichever of 50 or more local disturbances lowered it, and r²SCAN+rVV10 relaxed it to zero stress. This case tried 5 of them, with their atoms relaxed again in VASP.", "check_against_measurements": "This case has no verdict of its own. r²SCAN+rVV10's medians, with zero-point energy, were compared with measurements by marks that were set beforehand. Plain, melt-quenched amorphous SiO₂ passes, against silica glass. For He, Ne, H₂, O₂, Ar and N₂ the barriers to diffusion are off by 0.11 eV (14%) on average, and the permeabilities, at 200 to 1,000 °C, by a factor of 5. With Kr too, the permeabilities' activation energies are off by 0.16 eV (19%). Ar's barriers are too high, and O₂'s and N₂'s too low. SiO₂ of ordinary density that was built by bond switching is too open: its permeabilities are about 30 times too high, and their activation energies just miss their mark of 25%. A looser set of four barriers to diffusion, whose real films may differ from these cells, is off by 44%, and misses its mark of 35%. He's in amorphous ZrSiO₄ is within 1%, and water's is too low by under 10% in SiO₂ and by about a quarter in porous SiCOH, but H₂'s in hydrogenated carbon is six times too high. Against membranes that probably have pores or defects, with no mark, the activation energies of He and H₂ in SiC:H are six to eight times too high, and in the most methylated SiCOH, He's is about 20% too high and CO₂'s a third of the measured one. So a deposited film may pass a gas far more easily than these cells do.", "known_errors": "These are of the barrier to permeation in r²SCAN+rVV10, with percentages of the values' mean size. A case's cells scatter by 0.42 eV (37%) on average, as a standard deviation, so a median of five is itself rough. In cells of 22 films, nearly all of light elements, eight k-points or single points in a second code (our DFT code) each moved it by under 0.01 eV (under 1%) on average. Relaxing at the final settings moved it by 0.02 eV (1%), mostly through one cell that fell by a fifth. In the learned potential, eight copies of the cell with one molecule lowered it by 0.04 eV (3%) on average, and by up to 0.12 eV, in the 20 that converged. A harder search from another seed gave the same value, to 0.03 eV, in 24 of 28 cells, a lower one in two, a higher one in one, and no path in one. ", "film_alone": {"atoms_in_a_cell": {"Si": 36, "N": 22, "C": 28, "H": 54}, "density_g_per_cm3": 1.9, "median_gap_at_Γ_eV": {"r²SCAN+rVV10": 3.89, "rev-vdW-DF2": 3.31, "PBE0-D3(BJ)": 5.46, "r²SCAN": 3.99}}, "definitions": "A cell's path is the lowest that was found on which the gas can go on without end, in any one direction, through the periodic film. A window is a narrow place between two voids, and a top is a maximum of the energy along a path. The barrier to permeation is the highest top's energy minus the free gas's, and is negative where the whole path lies below that. The barrier to diffusion is that top's energy minus the cell's lowest site's, for a gas that has come to equilibrium among the sites. The gas has to stay whole, with no new covalent bond, though it may bind to a metal's ion, and H₂O, NH₃, HF and H₂ to any cation. Nothing here includes pinholes, cracks, grain boundaries, pores wider than a cell or transport after a reaction, any of which can carry far more in a real film. The potential searched the windows, dropping any hop in which the gas reacts, and it alone shows that a path joins up. DFT converged those of its tops that could be the highest, and their rivals, and then relaxed to both sides of the highest. A ring is a loop of the film's bonds at that top. The gas is followed in straight lines from the top to the minima on both sides, and may cross the smallest ring well before or after the top, which counts only if that ring is still whole. A larger ring is also named if one was found around the gas at the top. A top's lowest vibration is taken for the one along the path, and is left out. The gas's vibrations are harmonic, with the film held. One whose force constant is negative or under 0.05 eV/Å² is listed as soft, and is raised to that wherever it's used. The film's strain energy is that of its atoms as they stand, with the gas taken away, minus the relaxed film's. Two of the film's atoms count as bonded up to 0.33 Å beyond their covalent radii's sum, but not a metal to a metal, Si or Ge, nor two cations that only share an edge. A bond is listed as broken or made only if their distance also changes by more than 0.5 Å.", "cells_with_a_value": 5, "median_barrier_to_permeation_eV": {"r²SCAN+rVV10": 0.6, "rev-vdW-DF2": 0.7, "PBE0-D3(BJ)": 0.58, "r²SCAN": 0.82}, "methods_with_dispersion_agree_on_that": {"on_the_sign": true, "spread_eV": 0.12, "as_a_percent_of_r²SCAN+rVV10's": 20}, "median_barrier_to_diffusion_eV": {"r²SCAN+rVV10": 0.75, "rev-vdW-DF2": 0.83, "PBE0-D3(BJ)": 0.7, "r²SCAN": 0.76}, "r²SCAN+rVV10's_medians_with_the_gas's_zero-point_energy_eV": {"permeation": 0.62, "diffusion": 0.76}, "rough_permeability": {"about": "By transition-state theory at each cell's highest top alone: (kT/h) × (q_top/q_gas) × exp(−E/kT) × L²/(3V) ÷ RT. E is the barrier to permeation with no zero-point energy, L the path's repeat and V the cell's volume. q_top is the partition function of the gas's vibrations there, less the lowest, and q_gas the free ideal gas's in a unit volume, both from the bottoms of their wells. Every method takes r²SCAN+rVV10's vibrations. For a dilute gas, the flux through a film is this times the difference in pressure, divided by the thickness. It leaves out other paths and tops, tunnelling, the film's own motion and any change in the film on heating. It's therefore uncertain by a power of ten at best, and by many where the barrier is high, the film is cold or the cells differ.", "median_log10_of_mol_per_m_s_Pa": {"25 °C": {"r²SCAN+rVV10": -24.5, "rev-vdW-DF2": -26.3, "PBE0-D3(BJ)": -24.1, "r²SCAN": -28.1}, "200 °C": {"r²SCAN+rVV10": -20.6, "rev-vdW-DF2": -21.8, "PBE0-D3(BJ)": -20.4, "r²SCAN": -22.9}, "400 °C": {"r²SCAN+rVV10": -18.7, "rev-vdW-DF2": -19.5, "PBE0-D3(BJ)": -18.5, "r²SCAN": -20.3}}, "r²SCAN+rVV10's_in_each_cell": {"25 °C": [-17.4, -25.0, -24.5, -24.5, -43.8], "200 °C": [-16.0, -21.0, -20.6, -20.6, -32.8], "400 °C": [-15.3, -18.9, -18.6, -18.7, -27.3]}}, "by_cell": {"cell 1": {"search": "The potential tried 71 windows and relaxed 10 hops among 23 sites, in 7,788 force calls. The path repeats after 11.6 Å. DFT was run at 1 of its 2 tops, and at 0 of rival paths.", "highest_top": {"energy_above_the_free_gas_eV": {"r²SCAN+rVV10": 0.2, "rev-vdW-DF2": 0.24, "PBE0-D3(BJ)": 0.22, "r²SCAN": 0.4}, "r²SCAN+rVV10": {"it_is": "a converged saddle", "zero-point_energy_above_the_free_gas's_eV": 0.01, "gas's_wavenumbers_per_cm": [80, 140], "nearest_contacts_Å": "Ar···H 2.62, Ar···H 2.64, Ar···H 2.67, Ar···H 2.82, Ar···H 2.93, Ar···H 3.05", "gas's_Bader_charge": -0.02, "from_its_centre_to_the_untouched_film's_nearest_atom_Å": 1.81, "film's_largest_move_Å": "H 1.19", "film's_strain_energy_eV": 0.22, "film's_bonds_changed": "none", "film's_atoms_within_4_Å_of_that_centre": "H 2.07 -1.38 0.81; H -2.01 1.68 0.35; H -1.76 -0.08 -2.01; H 0.72 -2.11 1.71; H 2.31 1.77 -0.40; H 1.10 2.83 0.32; H 2.10 1.79 1.35; C 1.71 -2.30 1.26; H -1.91 -2.43 -0.68; C 2.10 2.42 0.45; H -0.46 2.16 -2.51; C -2.66 1.99 -0.47; H 0.11 -3.18 -1.39; Si -3.07 0.48 -1.59; H 3.38 -1.19 -1.00; H -3.21 -0.92 1.81"}}, "barrier_to_diffusion_eV": {"r²SCAN+rVV10": 0.44, "rev-vdW-DF2": 0.48, "PBE0-D3(BJ)": 0.45, "r²SCAN": 0.46}, "the_step_across_that_top_in_r²SCAN+rVV10": {"gas's_move_Å": 7.6, "film's_largest_move_Å": 0.1, "smallest_ring_found_that_the_gas_passes_through": "Si₁₂C₆N₆", "top_above_the_minima_on_its_two_sides,_at_the_relaxations'_settings_eV": [0.43, 0.44]}}, "cell 2": {"search": "The potential tried 71 windows and relaxed 16 hops among 17 sites, in 9,473 force calls. The path repeats after 11.3 Å. DFT was run at 1 of its 5 tops, and at 1 of rival paths.", "highest_top": {"energy_above_the_free_gas_eV": {"r²SCAN+rVV10": 0.63, "rev-vdW-DF2": 0.73, "PBE0-D3(BJ)": 0.62, "r²SCAN": 0.83}, "r²SCAN+rVV10": {"it_is": "the highest of a few structures that were relaxed across the path, as no saddle converged near the proposed one", "zero-point_energy_above_the_free_gas's_eV": 0.02, "gas's_wavenumbers_per_cm": [130, 190], "nearest_contacts_Å": "Ar···H 2.40, Ar···H 2.45, Ar···H 2.49, Ar···H 2.63, Ar···H 2.67, Ar···H 2.67", "gas's_Bader_charge": -0.02, "from_its_centre_to_the_untouched_film's_nearest_atom_Å": 1.73, "film's_largest_move_Å": "H 2.64", "film's_strain_energy_eV": 0.37, "film's_bonds_changed": "none", "film's_atoms_within_4_Å_of_that_centre": "H 0.38 -1.29 1.99; H 0.95 1.94 -1.16; H -1.77 -1.67 0.54; H 0.65 0.74 -2.44; H -0.53 -2.60 -0.26; H 0.07 1.92 1.85; H 1.37 0.83 2.30; C 0.64 1.81 -2.19; C -1.62 -2.50 -0.15; C 1.12 1.88 2.14; H 1.70 2.24 1.28; H -1.34 -1.32 -2.62; H -2.06 1.77 -1.74; C -0.01 -1.72 2.91; H -1.07 -1.44 3.00; Si -2.36 -1.98 -1.75; H 1.90 -3.17 0.40; Si -1.06 2.44 -2.61; H -3.38 -0.95 -1.41; H 1.38 2.27 -2.84; H 0.31 3.87 0.34; H 2.73 -1.16 2.52; H 0.52 -1.26 3.75"}}, "barrier_to_diffusion_eV": {"r²SCAN+rVV10": 0.87, "rev-vdW-DF2": 0.94, "PBE0-D3(BJ)": 0.83, "r²SCAN": 0.87}, "the_step_across_that_top_in_r²SCAN+rVV10": {"gas's_move_Å": 5.2, "film's_largest_move_Å": 0.1, "smallest_ring_found_that_the_gas_passes_through": "Si₁₃C₁₀N₃", "top_above_the_minima_on_its_two_sides,_at_the_relaxations'_settings_eV": [0.83, 0.8]}}, "cell 3": {"search": "The potential tried 71 windows and relaxed 11 hops among 16 sites, in 9,457 force calls. The path repeats after 11.1 Å. DFT was run at 1 of its 3 tops, and at 1 of rival paths.", "highest_top": {"energy_above_the_free_gas_eV": {"r²SCAN+rVV10": 0.6, "rev-vdW-DF2": 0.69, "PBE0-D3(BJ)": 0.54, "r²SCAN": 0.82}, "r²SCAN+rVV10": {"it_is": "a converged saddle", "zero-point_energy_above_the_free_gas's_eV": 0.02, "gas's_wavenumbers_per_cm": [140, 190], "nearest_contacts_Å": "Ar···H 2.22, Ar···H 2.36, Ar···H 2.45, Ar···H 2.69, Ar···H 2.73, Ar···C 2.91", "gas's_Bader_charge": -0.02, "from_its_centre_to_the_untouched_film's_nearest_atom_Å": 2.02, "film's_largest_move_Å": "H 0.51", "film's_strain_energy_eV": 0.25, "film's_bonds_changed": "none", "film's_atoms_within_4_Å_of_that_centre": "H -1.95 0.46 0.97; H -0.47 1.18 -1.98; H 2.12 -0.53 1.11; H 2.51 -0.77 -0.59; H -0.72 -2.56 0.59; C 2.60 -1.22 0.41; H -0.02 -2.07 2.14; C 0.05 -2.80 1.33; C -2.78 0.16 1.59; H -2.80 -0.94 1.65; Si -1.52 2.21 -2.09; Si 1.75 -2.89 0.55; N 1.36 3.17 0.46; N -1.58 3.07 -0.47; H 0.06 1.91 3.05; H -3.12 0.55 -1.79; H 2.35 1.63 -2.27; H -2.35 -2.49 -1.35; H -1.56 -0.49 -3.37; Si 0.00 3.78 -0.45; H 0.39 3.36 -1.79; H -0.90 -3.17 -2.13"}}, "barrier_to_diffusion_eV": {"r²SCAN+rVV10": 0.71, "rev-vdW-DF2": 0.74, "PBE0-D3(BJ)": 0.63, "r²SCAN": 0.71}, "the_step_across_that_top_in_r²SCAN+rVV10": {"gas's_move_Å": 6.8, "film's_largest_move_Å": 0.5, "smallest_ring_found_that_the_gas_passes_through": "Si₁₂C₁₀N₂", "top_above_the_minima_on_its_two_sides,_at_the_relaxations'_settings_eV": [0.49, 0.68]}}, "cell 4": {"search": "The potential tried 73 windows and relaxed 25 hops among 14 sites, in 14,851 force calls. The path repeats after 11.6 Å. DFT was run at 1 of its 5 tops, and at 2 of rival paths.", "highest_top": {"energy_above_the_free_gas_eV": {"r²SCAN+rVV10": 0.6, "rev-vdW-DF2": 0.7, "PBE0-D3(BJ)": 0.58, "r²SCAN": 0.81}, "r²SCAN+rVV10": {"it_is": "a converged saddle", "zero-point_energy_above_the_free_gas's_eV": 0.02, "gas's_wavenumbers_per_cm": [140, 210], "nearest_contacts_Å": "Ar···H 2.21, Ar···H 2.27, Ar···H 2.41, Ar···H 2.45, Ar···H 2.68, Ar···H 2.82", "gas's_Bader_charge": -0.02, "from_its_centre_to_the_untouched_film's_nearest_atom_Å": 2.05, "film's_largest_move_Å": "H 0.54", "film's_strain_energy_eV": 0.19, "film's_bonds_changed": "none", "film's_atoms_within_4_Å_of_that_centre": "H 2.20 -0.23 -0.03; H -1.94 0.20 -1.15; H -0.72 -1.27 1.92; H 1.59 -0.13 1.86; H -2.02 -1.71 -0.42; H 1.25 2.18 -1.27; C -2.32 1.17 -1.48; H 0.67 -2.70 -1.15; N -1.43 -0.89 2.54; C 0.60 2.38 -2.12; Si -1.17 2.63 -1.57; N -2.77 1.20 1.32; H 0.70 1.55 -2.83; Si -2.87 -0.53 1.68; C -2.98 -1.59 0.09; C 2.01 -0.23 2.85; H -0.49 3.49 0.55; Si 3.60 -0.58 -0.16; H 1.40 0.40 3.49; H 0.59 -3.26 1.82; N 1.55 -2.93 1.88; N -1.20 3.63 -0.16; Si -3.52 1.66 -0.19; C 1.06 -3.68 -0.86; H 3.13 0.58 -2.32"}}, "barrier_to_diffusion_eV": {"r²SCAN+rVV10": 0.75, "rev-vdW-DF2": 0.83, "PBE0-D3(BJ)": 0.7, "r²SCAN": 0.76}, "the_step_across_that_top_in_r²SCAN+rVV10": {"gas's_move_Å": 5.4, "film's_largest_move_Å": 0.7, "smallest_ring_found_that_the_gas_passes_through": "Si₁₃C₇N₆", "top_above_the_minima_on_its_two_sides,_at_the_relaxations'_settings_eV": [0.75, 0.67]}}, "cell 5": {"search": "The potential tried 72 windows and relaxed 14 hops among 15 sites, in 11,654 force calls. The path repeats after 11.5 Å. DFT was run at 1 of its 2 tops, and at 2 of rival paths.", "highest_top": {"energy_above_the_free_gas_eV": {"r²SCAN+rVV10": 1.73, "rev-vdW-DF2": 1.78, "PBE0-D3(BJ)": 1.66, "r²SCAN": 1.94}, "r²SCAN+rVV10": {"it_is": "a converged saddle", "zero-point_energy_above_the_free_gas's_eV": 0.03, "gas's_wavenumbers_per_cm": [190, 230], "nearest_contacts_Å": "Ar···H 2.29, Ar···H 2.31, Ar···H 2.32, Ar···H 2.38, Ar···H 2.49, Ar···H 2.69", "gas's_Bader_charge": -0.02, "from_its_centre_to_the_untouched_film's_nearest_atom_Å": 1.4, "film's_largest_move_Å": "H 1.27", "film's_strain_energy_eV": 0.92, "film's_bonds_changed": "none", "film's_atoms_within_4_Å_of_that_centre": "H 1.24 0.02 -1.92; H -0.09 -1.74 1.52; H -0.86 1.20 1.78; H 0.60 1.98 1.17; H -0.36 0.64 -2.38; H -2.04 -1.38 -1.08; C -0.31 2.14 1.75; C 0.63 0.37 -2.74; C 0.32 -2.64 1.07; N -1.45 -2.05 -1.56; H -0.31 2.64 -1.50; Si -0.39 -3.12 -0.63; H 1.12 1.27 -3.12; H 2.69 -1.44 1.93; H -2.47 0.93 2.48; H 2.95 -2.05 -0.75; C -0.95 3.39 -1.05; Si -1.29 3.38 0.78; Si 2.17 -2.74 1.41; H 1.18 -0.92 3.51; H -0.07 -3.41 1.74; H -3.31 1.92 0.62; H -3.44 0.86 -1.66; H -2.33 1.41 -2.91; H 2.36 -1.82 -2.65"}}, "barrier_to_diffusion_eV": {"r²SCAN+rVV10": 1.99, "rev-vdW-DF2": 2.05, "PBE0-D3(BJ)": 1.91, "r²SCAN": 2.02}, "the_step_across_that_top_in_r²SCAN+rVV10": {"gas's_move_Å": 6.8, "film's_largest_move_Å": 0.3, "smallest_ring_found_that_the_gas_passes_through": "Si₁₂C₅N₇", "top_above_the_minima_on_its_two_sides,_at_the_relaxations'_settings_eV": [1.8, 2.0]}}}, "run_times": ["r²SCAN+rVV10 relaxation and vibrations of the free gas, in VASP (1 atoms): 98 s on 16 vCPUs (Intel Xeon).", "single points in r²SCAN+rVV10, then rev-vdW-DF2, then r²SCAN, then PBE0-D3(BJ), in VASP, 16 runs (1 to 141 atoms): 177 to 1,248 s each on 16 vCPUs (AMD EPYC, Intel Xeon).", "r²SCAN+rVV10 relaxation of the film alone, in VASP, 8 runs (140 atoms): 214 to 616 s each on 16 vCPUs (AMD EPYC, Intel Xeon).", "the search for sites and paths with the learned potential PET-MAD-S 1.6, 5 runs (141 atoms): 1,862 to 4,428 s each on 16 vCPUs (AMD EPYC).", "r²SCAN+rVV10 relaxation of the gas at a site, in VASP, 19 runs (141 atoms): 131 to 363 s each on 16 vCPUs (AMD EPYC, Intel Xeon).", "r²SCAN+rVV10 search for the saddle at a top, in VASP, 11 runs (141 atoms): 308 to 565 s each on 16 vCPUs (AMD EPYC, Intel Xeon).", "r²SCAN+rVV10 relaxations from both sides of the highest top, in VASP, 5 runs (141 atoms): 988 to 2,100 s each on 16 vCPUs (AMD EPYC, Intel Xeon).", "single points in r²SCAN+rVV10, in VASP, 10 runs (140 atoms): 182 to 287 s each on 16 vCPUs (AMD EPYC, Intel Xeon).", "r²SCAN+rVV10 vibrations of the gas in the held film, in VASP, 10 runs (141 atoms): 330 to 700 s each on 16 vCPUs (AMD EPYC)."]}